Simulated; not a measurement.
{"formula": "Mg2TiPt3", "space_group": "P4/mmm", "property": "magnetic ordering temperature, exchange couplings and magnons", "method": {"name": "r²SCAN linear response, with a classical Monte Carlo", "program": "The DFT code and UppASD 6.0.2"}, "notes": ["The spins are turned slightly, with all the electrons free to relax, and the energy is mapped on E = −Σ J e·e over pairs of unit vectors, so a positive J favours parallel spins.", "The model leaves out anisotropy, which can hold a collinear order against a small gain.", "The Curie–Weiss temperature is much rougher than an ordering temperature, and can have the wrong sign where couplings compete.", "A coupling's neighbours are the number of such pairs that an atom of its first site has, on average.", "The values leave out spin–orbit coupling.", "The remaining notes are on the crystal's structure and ground state.", "r²SCAN can give a metal moments that are too large, or that the real one lacks, and can choose the wrong order."], "caution": "Some of these results are doubtful; see the notes after them.", "values": {"curie_temperature_K": null, "mean_field_temperature_K": null, "curie_weiss_temperature_K": 298, "model_keeps_the_order": false, "magnon_bandwidth_meV": null, "mean_spins_with_what_they_induce_μB": {"Ti": 0.64}, "chief_couplings": [{"pair": "Ti–Ti", "distance_Å": 2.93, "neighbours": 4, "J_meV": 22.5}, {"pair": "Ti–Ti", "distance_Å": 4.14, "neighbours": 4, "J_meV": -2.1}, {"pair": "Ti–Ti", "distance_Å": 5.86, "neighbours": 4, "J_meV": 1.5}, {"pair": "Ti–Ti", "distance_Å": 6.55, "neighbours": 8, "J_meV": -0.9}, {"pair": "Ti–Ti", "distance_Å": 10.81, "neighbours": 2, "J_meV": -0.9}]}, "structure": {"cell": {"a": 2.931, "c": 10.815}, "sites": [["Mg", "2g", 0, 0, 0.3374], ["Ti", "1a", 0, 0, 0], ["Pt", "1d", 0.5, 0.5, 0.5], ["Pt", "2h", 0.5, 0.5, 0.1644]], "relaxed_in": "r²SCAN", "starting_structure": "a calculated one from the Alexandria database"}, "ground_state": {"method": "r²SCAN", "program": "dft", "energy_above_hull_meV_per_atom": 9, "magnetic_order": "ferromagnetic", "kind_of_order_is_decided_in_this_method": false}, "notes_on_the_results": {"notes": ["In this calculation it is a metal.", "All of one atom's couplings add up to: Ti +77.2 meV. The model fades them out between 12 and 24 Å, and each sum is of the faded ones, though the chief couplings are given whole.", "Cooled in UppASD, the model ends in another collinear order, 0.74 meV per spin below this order. That gain is 1.9% of the cooled state's energy. In that state the Ti–Ti pairs at 10.81 Å that are parallel in this order have a mean cosine of −1.00, and the Ti–Ti pairs at 11.58 Å that are parallel in this order have a mean cosine of −1.00.", "In a classical Monte Carlo (UppASD) the cooled state orders at 126 K, against 304 K in mean field. Since that state isn't the collinear order that was calculated, neither of its temperatures is given as a value. Moments this small change their size as they turn, which the model leaves out, so the temperatures may be wrong by a factor of two or more.", "The response is on a k-mesh of 972 points, with a smearing of 0.1 eV.", "A metal's distant couplings converge slowly. In our test on 142 metals of up to 16 atoms, by the force theorem, a k-mesh 1.5 times as fine, with the couplings faded out by 36 Å, changed the mean-field temperature by a median 1%. It changed those stiffnesses and magnon speeds that we would give as values by a median 3%, and one in ten by over 14%, and it reversed the order's stability against small turns in 9 of the metals.", "The remaining notes are on the crystal's structure and ground state.", "The magnetic order is undecided, since the lowest states are too close to rank with confidence."]}, "run_times": {"this_property": ["r²SCAN single point (6 atoms, 243 k-points, spin-polarised, light settings): 10 s on 4 vCPUs (AMD EPYC).", "r²SCAN single point with exchange couplings (6 atoms, 972 k-points, spin-polarised): 13 min on 4 vCPUs (Intel Xeon).", "UppASD, classical Heisenberg Monte Carlo temperature scan with the model's ground state (1 spin and 320 couplings per cell, supercells of some thousands of spins): 10 min on 2 vCPUs (AMD EPYC).", "Together these used 72 vCPU-minutes."]}}